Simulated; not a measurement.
{"formula": "KHg2F6", "space_group": "C2/m", "property": "one free layer's structure and bands, and the energy to peel it off the crystal", "method": {"name": "r²SCAN+rVV10", "program": "dft", "known_error": "In our tests its exfoliation energies lay within the wide scatter of measurements for three crystals and 35% under the one measurement for a fourth, and of gapless layers only graphene has been compared, whose work function it put 0.3 eV too low."}, "notes": ["The layer's values leave out spin–orbit coupling.", "The layer was relaxed with about 14 Å of vacuum between its images, keeping its symmetry, and wasn't tested for distortions or unstable vibrations. Its cell is converged to about 0.3% by its stress, with any steps made between relaxations in fixed cells.", "The space group and the ground state are the bulk crystal's, as are the sizes of the errors in the later notes, though their warnings about the method hold for the layer too."], "caution": "Some of these results are doubtful; see the notes after them.", "values": {"exfoliation_energy_meV_per_Å2": 26.0, "exfoliation_energy_meV_per_atom": 91, "layer_band_gap_eV": 0.0, "layer_states_at_fermi_level_per_eV_per_atom": 0.24, "layer_work_function_eV": 7.2, "layer_magnetic_order": "none", "layer_thickness_between_outermost_nuclei_Å": 3.35, "layer_strain_when_freed_percent": {"least": -1.3, "greatest": 1.2}, "layer_spacing_in_the_crystal_Å": 5.38, "shortest_contact_between_layers_Å": 2.47}, "structure": {"free_layer": {"layer_group_in_its_standard_setting": "c2/m11", "cell": {"a": 4.477, "b": 7.366, "gamma": 107.69}, "columns": ["element", "x", "y", "height_Å"], "atoms": [["K", 0.0, 0.0, 0.0], ["Hg", 0.2812, 0.5624, -1.302], ["Hg", 0.7188, 0.4376, 1.302], ["F", 0.1429, 0.2858, -1.675], ["F", 0.784, 0.5681, -1.182], ["F", 0.4211, 0.8421, -0.99], ["F", 0.5789, 0.1578, 0.99], ["F", 0.216, 0.4319, 1.182], ["F", 0.8571, 0.7142, 1.675]], "relaxed_in": "r²SCAN+rVV10"}, "bulk_crystal": {"cell": {"a": 11.044, "b": 4.424, "c": 7.947, "beta": 119.39}, "sites": [["K", "2a", 0, 0, 0], ["Hg", "4i", 0.1851, 0, 0.616], ["F", "4i", 0.0215, 0, 0.3398], ["F", "4i", 0.3022, 0, 0.3902], ["F", "4i", 0.3458, 0, 0.8878]], "relaxed_in": "r²SCAN+rVV10", "starting_structure": "a calculated one from the Alexandria database"}}, "ground_state": {"method": "r²SCAN+rVV10", "program": "dft", "energy_above_hull_meV_per_atom": 83, "magnetic_order": "none"}, "notes_on_the_results": {"notes": ["The shortest contact between the crystal's layers is Hg–F, which may be partly a chemical bond, unlike those in the van der Waals crystals of our tests.", "The remaining notes are on the crystal's structure and ground state.", "By the formula's charges, there are holes on its Hg or its anions, which r²SCAN+rVV10 may spread too far. So the real crystal may have moments or a gap, as most other salts with such holes do in our calculations."]}, "run_times": {"this_property": ["r²SCAN+rVV10 single point, 14 runs (9 atoms): from 16 s (1,352 k-points) to 54 s (104 k-points, spin-polarised, cell with vacuum) on 16 vCPUs, summing to 7.8 min.", "r²SCAN+rVV10 relaxation in a fixed cell, 5 runs (9 atoms, 104 k-points, cell with vacuum): from 10 s (4 steps) to 40 s (7 steps) on 16 vCPUs, summing to 1.8 min.", "r²SCAN+rVV10 single point with band energies (9 atoms, 104 k-points, bands at 146 k-points, cell with vacuum): 24 s on 16 vCPUs (Intel Xeon).", "Together these used 2.7 vCPU-hours."]}}